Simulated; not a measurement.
{"formula": "Ta2NiSe7", "space_group": "C2/m", "property": "pair of antisites", "of": {"defect": "Ni and Ta on each other's sites", "charge": 0}, "method": {"name": "r²SCAN+rVV10 supercell, relaxed in a fixed cell", "program": "dft", "known_error": "It wasn't checked against measurement; in our tests larger cells changed it by up to 0.52 eV, and may change it by more where the two atoms aren't neighbours or leave their sites."}, "notes": ["Two nearby atoms of unlike elements, from among Ni and Ta, were exchanged in a supercell of 100 atoms that repeats every 11.2 Å, and all atoms were relaxed in the fixed cell.", "An element's sites are numbered in the order in which the structure lists them.", "The values leave out spin–orbit coupling."], "values": {"energy_to_exchange_two_nearby_atoms_eV": 1.44}, "structure": {"cell": {"a": 13.997, "b": 3.495, "c": 18.633, "beta": 108.59}, "sites": [["Ni", "4i", 0.1896, 0, 0.2112], ["Ta", "4i", 0.2723, 0, 0.9106], ["Ta", "4i", 0.3477, 0, 0.6012], ["Se", "4i", 0.0223, 0, 0.4178], ["Se", "4i", 0.0668, 0, 0.2943], ["Se", "4i", 0.1353, 0, 0.9879], ["Se", "4i", 0.2394, 0, 0.7004], ["Se", "4i", 0.3002, 0, 0.4465], ["Se", "4i", 0.3429, 0, 0.1727], ["Se", "4i", 0.4161, 0, 0.8607]], "relaxed_in": "r²SCAN+rVV10", "starting_structure": "a calculated one from the Materials Project"}, "ground_state": {"method": "r²SCAN+rVV10", "program": "dft", "energy_above_hull_meV_per_atom": 10, "magnetic_order": "none"}, "notes_on_the_results": {"notes": ["The cheapest pair is Ni–Ta1 (3.04 Å), whose exchange takes 1.44 eV.", "The mean distance to the atoms that were nearest to each site goes from 2.45 to 2.56 Å with Ta on Ni's site (6 Se, which end at 2.42 to 2.70 Å) and from 2.58 to 2.44 Å with Ni on Ta1's site (6 Se).", "A learned potential (PET-OMat) gave DFT its first guesses, and found no other low minimum by pushing the atoms around this pair, leaving aside any in which it goes back. Also relaxed: Ni–Ta2 (4.09 Å), 0.94 eV higher. That comparison is only on the relaxation's coarser k-points."]}, "run_times": {"this_property": ["The learned potential PET-OMat, relaxations of a supercell with an antisite pair (100 atoms, 2 defect positions): 65 s on 16 vCPUs (AMD EPYC).", "r²SCAN+rVV10 relaxation in a fixed cell, 3 runs (100 atoms, 9 k-points): from 4.1 min to 4.4 min (both of those: 10 steps) on 16 vCPUs (AMD EPYC), summing to 13 min.", "r²SCAN+rVV10 single point, 7 runs: from 10 s (20 atoms, 45 k-points) to 11 min (100 atoms, 96 k-points) on 16 vCPUs (AMD EPYC), summing to 41 min.", "Together these used 15 vCPU-hours.", "Its runs, timed or not, include those on the perfect crystal."]}}